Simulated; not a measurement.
{"formula": "NiWO4", "space_group": "P2_1/c", "property": "lattice thermal conductivity", "of": {"temperature_K": 300}, "method": {"name": "harmonic phonons by finite displacements in r²SCAN+U", "program": "Our DFT code for the forces and phonopy 4.13 for the interpolation, with our own scripts for the force constants and sums", "known_error": "In our tests of r²SCAN, 11 of 136 crystals with a measured structure had an imaginary mode, and in 7 crystals whose lowest mode was at 20i to 73i cm⁻¹, VASP's lay within 9 cm⁻¹ of it."}, "notes": ["The values leave out spin–orbit coupling.", "The remaining notes are on the crystal's structure and ground state.", "In our tests on oxides of divalent Mn or Ni, the gap in r²SCAN with a U was mostly too narrow, by up to 1.8 eV.", "r²SCAN+U can choose the wrong magnetic order, or give one to a crystal that really has none."], "caution": "Some of these results are doubtful; see the notes after them.", "structure": {"cell": {"a": 5.531, "b": 4.684, "c": 5.539, "beta": 114.06}, "sites": [["Ni", "2a", 0, 0, 0], ["W", "2d", 0.5, 0, 0.5], ["O", "4e", 0.1769, 0.1879, 0.3755], ["O", "4e", 0.3634, 0.7121, 0.6727]], "relaxed_in": "r²SCAN+U (U = 2.4 eV on Ni and 3 eV on W)", "starting_structure": "a calculated one from the Alexandria database"}, "values": {"conductivity_W_per_m_K": null}, "ground_state": {"method": "r²SCAN+U", "program": "our DFT code", "energy_above_hull_meV_per_atom": 88, "magnetic_order": "antiferromagnetic"}, "notes_on_the_results": {"notes": ["No conductivity was calculated, since the Boltzmann equation needs every phonon to be real.", "There are imaginary modes at 4 of the 8 wavevectors that were calculated. The lowest calculated mode is 134i cm⁻¹ at Γ. It has 42% of its kinetic energy on O, 41% on W and 17% on Ni, and moves the atoms mostly along c. O moves furthest. So the crystal would distort at 0 K, unless zero-point motion prevents it. Heat can make such a structure stable, which harmonic phonons can't show.", "The remaining notes are on the crystal's structure and ground state.", "The crystal lies 88 meV per atom above another structure of this formula, a measured one (COD 8103678) in space group P2/c."]}, "run_times": {"this_property": ["Our DFT code, r²SCAN+U single point, 92 runs (spin-polarised): from 21 s (24 atoms, 96 k-points) to 2.2 min (48 atoms, 48 k-points) on 16 vCPUs, summing to 1.8 h.", "Our DFT code, PBEsol+U single point (24 atoms, 32 k-points, spin-polarised): 23 s on 4 vCPUs (AMD EPYC).", "Our DFT code, PBEsol+U single point (24 atoms, 150 k-points, spin-polarised): 18 s on 16 vCPUs (AMD EPYC).", "Our DFT code, PBEsol+U relaxation (24 atoms, 32 k-points, spin-polarised, 4 steps): 12 s on 16 vCPUs (AMD EPYC).", "Our DFT code, PBEsol+U single point with band energies, 2 runs (24 atoms, 150 k-points, spin-polarised): 18 s (bands at 12 k-points) and 30 s (bands at 65 k-points) on 16 vCPUs (AMD EPYC).", "Our DFT code, PBEsol+U DFPT permittivity and Born charges with their ground state (24 atoms, 60 k-points, further k-points of its own for the field's response, spin-polarised): 97 s on 16 vCPUs (AMD EPYC).", "phonopy, phonon spectrum and thermal properties from given force constants (12 atoms): 5 s on 4 vCPUs (AMD EPYC).", "phonopy, phonon density of states from given force constants (12 atoms): 3 s on 4 vCPUs (AMD EPYC).", "Together these used 30 vCPU-hours."]}}